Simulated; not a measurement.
{"formula": "C16H13NO3", "space_group": "P-1", "property": "orbital make-up of the electronic states", "method": {"name": "r²SCAN+rVV10, with Löwdin's projections of the states", "program": "our DFT code", "known_error": "In our tests on 61 crystals, our DFT code and VASP agreed within 0.05 eV on a centre and 1 point on a share nine times in ten, but another choice of orbitals often changes a share by 10 to 60% of itself, and typically moves a centre by 0.1 eV, or by 0.3 for an early metal's d and 0.7 for a metal's p."}, "notes": ["Our DFT code projects the states on free atoms' orbitals, made orthogonal by Löwdin's method, and our own script averages over energy, so counts and shares are approximate.", "A shell's centre is the mean energy of the middle 80% of its filled states, over all its element's atoms, and its marks are the means around their 10% and 90% points. Its count includes its share of the bonds, so a formally empty shell has one too.", "Energies are from the valence-band top, and states are counted down to −12 eV. A shell may have gaps between its marks, so its centre is a mean and needn't be a level. Weight in a distant band can pull a mark far out, and the centre too.", "The shares of the highest filled and the lowest empty state are means over any states that are degenerate with them. Those within 0.3 eV can differ, since a flatter band nearby can outweigh that state.", "The rest of the states lies in shells that aren't named, such as most elements' outer s, or in no orbital, as between the atoms."], "caution": "Some of these results are doubtful; see the notes after them.", "values": {"filled_shells": {"C 2p": {"electrons_per_atom": 2.7, "centre_eV": -5.31, "lower_mark_eV": -9.7, "upper_mark_eV": -1.6}, "H 1s": {"electrons_per_atom": 0.7, "centre_eV": -5.98, "lower_mark_eV": -10.4, "upper_mark_eV": -3.3}, "O 2p": {"electrons_per_atom": 4.5, "centre_eV": -4.88, "lower_mark_eV": -9.1, "upper_mark_eV": -1.8}, "N 2p": {"electrons_per_atom": 3.6, "centre_eV": -3.56, "lower_mark_eV": -9.0, "upper_mark_eV": -0.8}}, "shares_within_0.3_eV_of_the_valence_band_top_percent": {"C 2p": 76, "O 2p": 11, "N 2p": 11, "the rest": 1}, "shares_within_0.3_eV_of_the_conduction_band_bottom_percent": {"C 2p": 79, "N 2p": 12, "O 2p": 6, "the rest": 3}, "shares_of_the_highest_filled_state_percent": {"C 2p": 75, "N 2p": 13, "O 2p": 11, "the rest": 1}, "shares_of_the_lowest_empty_state_percent": {"C 2p": 79, "N 2p": 13, "O 2p": 4, "the rest": 3}}, "structure": {"cell": {"a": 6.941, "b": 7.533, "c": 11.549, "alpha": 82.52, "beta": 79.81, "gamma": 86.8}, "sites": [["C", "2i", 0.0095, 0.0298, 0.2319], ["C", "2i", 0.0127, 0.0748, 0.6553], ["C", "2i", 0.0562, 0.2246, 0.0103], ["C", "2i", 0.0656, 0.3259, 0.8956], ["C", "2i", 0.0922, 0.4959, 0.257], ["C", "2i", 0.1054, 0.598, 0.14], ["C", "2i", 0.13, 0.7947, 0.9122], ["C", "2i", 0.1459, 0.8387, 0.3852], ["C", "2i", 0.2025, 0.0452, 0.1621], ["C", "2i", 0.2211, 0.1446, 0.0501], ["C", "2i", 0.2627, 0.325, 0.3962], ["C", "2i", 0.2874, 0.6185, 0.0613], ["C", "2i", 0.2999, 0.7105, 0.951], ["C", "2i", 0.3353, 0.8534, 0.3155], ["C", "2i", 0.3634, 0.9556, 0.2075], ["C", "2i", 0.4727, 0.2783, 0.4077], ["H", "2i", 0.1274, 0.7581, 0.4713], ["H", "2i", 0.1592, 0.0835, 0.6038], ["H", "2i", 0.1795, 0.206, 0.3963], ["H", "2i", 0.1867, 0.4015, 0.4659], ["H", "2i", 0.2163, 0.4201, 0.7533], ["H", "2i", 0.3637, 0.1592, -0.0056], ["H", "2i", 0.4177, 0.5592, 0.0922], ["H", "2i", 0.4374, 0.7224, 0.8899], ["H", "2i", 0.4592, 0.7819, 0.347], ["H", "2i", 0.477, 0.1799, 0.4855], ["H", "2i", 0.4495, 0.6043, 0.5817], ["H", "2i", 0.4481, 0.781, 0.6691], ["H", "2i", 0.5096, 0.9682, 0.1562], ["O", "2i", 0.0635, 0.5314, 0.6736], ["O", "2i", 0.2404, 0.3429, 0.8268], ["O", "2i", 0.2645, 0.4331, 0.2826], ["N", "2i", 0.1504, 0.8904, 0.8051]], "relaxed_in": "r²SCAN+rVV10", "starting_structure": "a measured one from the Crystallography Open Database"}, "ground_state": {"method": "r²SCAN+rVV10", "program": "our DFT code", "energy_above_hull_meV_per_atom": 181, "magnetic_order": "none"}, "notes_on_the_results": {"notes": ["What a shell has below the lowest energy that is counted, as in the 2s bands of N, O and F, is left out, so its count can be short. That limit may run through a band here, so the marks and centres of H 1s may depend on it.", "The remaining notes are on the crystal's structure and ground state.", "Its volume ends 8% smaller than in the measured structure from which it began. The calculation leaves out thermal and zero-point expansion.", "In our tests on crystals of molecules, so narrow a gap in r²SCAN+rVV10 was typically 25 to 40% narrower than HSE06's, which may itself be too narrow."]}, "run_times": {"this_property": ["Our DFT code, r²SCAN+rVV10 single point with density of states (66 atoms, 48 k-points, 320-point k-mesh for the density of states): 2.0 min on 16 vCPUs (AMD EPYC)."]}}